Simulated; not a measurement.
{"formula": "La3Os2O10", "space_group": "C2/m", "property": "a calculation that gave no result", "of": {"calculation": "a fit to the energies of spin orders", "settings": {"transition": "Néel"}}, "method": {"name": "a fit to the energies of spin orders, for the crystal as relaxed in r²SCAN", "program": "The DFT code for the ground state"}, "notes": ["The remaining notes are on the crystal's structure and ground state.", "The magnetic orders were compared without spin–orbit coupling, which is strong on Os, and can change which is lowest.", "r²SCAN can choose the wrong magnetic order, or give one to a crystal that really has none."], "caution": "The crystal's structure or ground state is in some doubt; see the notes after the results.", "structure": {"cell": {"a": 7.908, "b": 7.972, "c": 6.967, "beta": 115.77}, "sites": [["La", "2a", 0, 0, 0], ["La", "4h", 0, 0.2576, 0.5], ["Os", "4i", 0.3674, 0, 0.8232], ["O", "4i", 0.0974, 0, 0.7174], ["O", "4i", 0.3255, 0, 0.5258], ["O", "4i", 0.3587, 0, 0.1033], ["O", "8j", 0.1383, 0.263, 0.2113]], "relaxed_in": "r²SCAN", "starting_structure": "a measured one from the Crystallography Open Database"}, "ground_state": {"method": "r²SCAN", "program": "dft", "energy_above_hull_meV_per_atom": 0, "magnetic_order": "antiferromagnetic"}, "notes_on_the_results": {"notes": ["Like atoms have unlike moments in this crystal, so its orders don't differ by their spins' directions alone.", "The remaining notes are on the crystal's structure and ground state.", "In its magnetic order, a distortion shifts atoms by up to 0.03 Å, which is averaged out in the structure that is given.", "Without a U, the gap in r²SCAN of a compound with moments on an open d shell can be several times too narrow."]}}